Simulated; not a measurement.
{"material": "amorphous Ge₂₃Sn₁₄Si₆Te₅₇", "family": "selector and phase-change alloys", "design": {"base": "Te", "second": "Si", "second_percent": 6, "third": "Sn", "third_percent": 14, "fourth": "Ge", "fourth_percent": 23}, "nominal_atomic_percent": {"Ge": 23.0, "Si": 6.0, "Sn": 14.0, "Te": 57.0}, "method": "One cell of this glass, which learned potentials quenched from the melt and DFT then relaxed. One cell's values scatter about the glass's. The melts were cooled under a load, which was chosen to bring six trial glasses near their measured densities. So fast a quench leaves more disorder than a real glass has, and the composition may really crystallise or unmix. VASP then calculated the cells in r²SCAN+rVV10 at one k-point, without spin. A cell counts as relaxed if no force is over 0.15 eV/Å. A learned potential proposes how the ions follow a strain or a field, and directions in which it slides are pinned. That can leave one cell's modulus a fifth too high. The moduli are Voigt's averages, an upper bound. Neighbours are counted within 0.4 Å of the sum of their covalent radii but not across four-membered rings, and their means are over the atoms. The mean bond length averages each kind of bond's median. The formation energy is from the elements' crystals and molecules, whose runs had their own cutoff and k-meshes, with no correction. The electrons' responses are plain r²SCAN's. The spectrum is of independent electrons on a finer mesh, with the empty bands raised by HSE06's shift. Tauc's line is fitted where α is 100,000 to 400,000 per cm. The index is at 1550 nm, from that spectrum alone. The index leaves out the defects' absorption, below the Tauc gap or under 0.25 eV in r²SCAN. A nearly gapless cell's index can be a fifth from the others'.", "check_against_measurements": {"summary": "Against measurements on chalcogenide films and glasses, this method's mean error, and its root-mean-square error in a change, were: density 3% low and 4% (32 cases, and 1 with no value); Young's modulus 14% low and 20% (32 cases); index 7% high and 11% (18 cases); dielectric constant κ 4% high and 24% (8 cases, and 2 with no value); Tauc gap 22% low and 29% (27 cases). Over amorphous materials of all sorts, they were 1% high and 2% for 50 bond lengths, and 1% high and 13% for 53 coordination numbers. Between like materials the Tauc gap did no better than predicting no change. There were too few cases to judge dielectric constant κ. No formation energy or thermal conductivity was compared.", "properties": {"density": {"bar": "met", "least_change_taken_as_resolved": "10%"}, "Young's modulus": {"bar": "missed, with an error in a change of 20%, against a bar of 13% and 44% for predicting no change", "least_change_taken_as_resolved": "22%"}, "refractive index": {"bar": "missed, with an error in a change of 11%, against a bar of 3.5% and 22% for predicting no change", "least_change_taken_as_resolved": "13%"}, "mean bond length": {"bar": "missed, with an error in a change of 2.7% among films, against a bar of 2% and 22% for predicting no change", "least_change_taken_as_resolved": "4%"}, "mean coordination number": {"bar": "missed, with an error in a change of 13% (15% among films), against a bar of 10% and 69% for predicting no change", "least_change_taken_as_resolved": "17%"}}, "failed": {"Tauc gap, between like materials": "an error in a change of 29%, against a bar of 9% and 24% for predicting no change"}}, "atoms_in_the_cell": {"Ge": 23, "Si": 6, "Sn": 14, "Te": 57}, "density_g_per_cm3": 5.45, "youngs_modulus_gpa": 24.084, "mean_coordination": 2.9, "mean_bond_length_angstrom": 2.782, "formation_energy_ev_per_atom": -0.017, "refractive_index": 4.578, "tauc_gap_ev": 0.382, "bulk_modulus_gpa": 18.122, "shear_modulus_gpa": 9.419, "hse06_gap_between_levels_at_gamma_ev": 0.661, "failures": ["It gave no response to a field. The electrons didn't reach self-consistency."], "structure_from_the_learned_potential": {"cubic_cell_side_angstrom": 14.822, "positions_angstrom": {"Ge": [[14.725, 14.016, 12.848], [9.078, 8.806, 13.034], [9.013, 5.45, 7.426], [5.418, 6.478, 2.927], [12.388, 8.964, 14.195], [0.99, 7.778, 14.382], [2.272, 14.285, 3.834], [12.074, 7.514, 6.837], [13.578, 10.993, 2.658], [5.958, 3.099, 2.888], [12.395, 5.126, 7.774], [2.785, 9.7, 11.949], [3.344, 3.163, 3.067], [2.518, 13.169, 10.277], [4.856, 14.466, 3.573], [4.748, 10.33, 3.976], [7.479, 13.761, 10.133], [14.483, 12.721, 6.552], [10.822, 7.034, 10.462], [3.533, 4.608, 11.085], [0.929, 12.026, 13.888], [12.196, 3.082, 6.352], [8.925, 0.31, 13.544]], "Si": [[10.964, 3.131, 0.238], [0.549, 8.294, 7.18], [10.61, 4.335, 3.875], [11.246, 12.503, 5.259], [3.721, 0.889, 6.563], [12.617, 0.345, 13.213]], "Sn": [[9.632, 10.963, 1.371], [6.923, 7.681, 9.951], [0.255, 2.823, 14.086], [6.94, 12.206, 0.668], [6.184, 2.74, 9.826], [8.194, 7.853, 5.219], [5.241, 10.374, 9.0], [0.472, 6.863, 10.858], [0.266, 1.35, 9.918], [10.977, 14.024, 8.576], [5.803, 7.647, 14.072], [7.837, 11.765, 6.83], [1.724, 4.857, 7.018], [2.062, 9.428, 2.853]], "Te": [[5.284, 4.898, 0.886], [5.629, 13.266, 8.347], [5.954, 1.215, 5.446], [11.119, 9.811, 11.84], [10.856, 6.801, 4.163], [12.755, 4.972, 0.317], [12.649, 6.404, 12.709], [13.26, 0.962, 7.385], [9.858, 8.161, 0.629], [14.609, 6.541, 5.545], [12.111, 11.489, 7.388], [9.647, 8.271, 8.2], [6.656, 14.208, 12.579], [6.557, 8.834, 2.554], [12.252, 0.993, 0.818], [6.521, 12.427, 3.795], [9.481, 14.148, 5.953], [1.923, 1.92, 5.078], [6.452, 5.162, 8.394], [13.014, 2.386, 11.793], [2.58, 1.464, 1.235], [10.488, 4.357, 9.443], [13.646, 8.672, 8.976], [8.63, 6.416, 12.013], [3.585, 1.94, 8.839], [9.584, 3.024, 5.819], [3.097, 6.772, 4.233], [8.547, 14.644, 1.267], [5.381, 3.208, 12.424], [14.536, 4.499, 9.208], [2.948, 13.319, 6.383], [8.559, 1.235, 9.439], [13.266, 13.513, 4.14], [10.317, 10.451, 4.111], [5.263, 9.144, 6.311], [6.905, 10.159, 12.78], [3.35, 8.988, 0.183], [12.201, 11.799, 0.483], [2.559, 7.303, 8.358], [1.711, 5.113, 2.507], [8.983, 11.738, 9.627], [4.447, 7.167, 11.512], [9.193, 3.864, 1.861], [14.498, 13.168, 10.396], [12.926, 3.305, 3.832], [1.851, 5.012, 13.132], [1.891, 0.851, 12.566], [1.084, 12.174, 1.649], [0.029, 9.87, 12.7], [5.38, 0.682, 1.135], [6.812, 5.222, 4.687], [14.373, 8.188, 1.811], [10.763, 13.696, 12.349], [9.376, 2.853, 13.106], [0.915, 10.344, 5.705], [2.384, 10.634, 9.337], [3.331, 12.305, 12.831]]}}, "structure_relaxed_by_dft": {"cubic_cell_side_angstrom": 14.862, "positions_angstrom": {"Ge": [[14.558, 13.758, 12.967], [9.327, 8.926, 12.986], [8.939, 5.594, 7.596], [5.58, 6.509, 2.988], [12.623, 8.784, 14.145], [1.993, 7.923, 14.606], [2.101, 14.604, 3.447], [12.2, 7.568, 6.925], [13.808, 11.072, 2.633], [5.89, 3.099, 2.857], [12.554, 5.112, 7.754], [2.735, 9.709, 11.073], [3.29, 3.326, 3.101], [2.143, 13.427, 10.238], [4.761, 14.454, 3.341], [5.024, 10.288, 4.101], [7.346, 13.81, 10.062], [14.8, 12.622, 6.625], [10.855, 6.922, 10.517], [3.441, 4.85, 11.24], [0.997, 11.795, 13.863], [12.286, 3.016, 6.393], [8.737, 0.358, 13.529]], "Si": [[10.934, 3.08, 0.322], [0.585, 8.296, 7.33], [10.649, 4.29, 3.894], [11.391, 12.533, 5.27], [3.531, 0.885, 6.391], [12.462, 0.104, 13.338]], "Sn": [[9.854, 11.005, 1.371], [6.654, 7.899, 10.321], [0.009, 2.714, 14.153], [7.046, 12.104, 0.682], [6.01, 2.731, 9.821], [8.477, 7.565, 5.328], [4.829, 10.545, 8.987], [0.027, 6.727, 11.111], [14.856, 1.257, 10.06], [10.886, 14.142, 8.509], [6.15, 7.954, 14.459], [7.894, 11.688, 6.832], [1.978, 4.883, 7.299], [2.309, 9.712, 2.965]], "Te": [[5.457, 5.115, 0.816], [5.608, 13.268, 8.148], [5.783, 1.231, 5.26], [11.428, 9.874, 11.842], [10.984, 6.758, 4.022], [12.757, 4.877, 0.513], [12.416, 6.171, 12.713], [13.278, 0.854, 7.42], [10.023, 8.22, 0.561], [14.848, 6.428, 5.719], [12.111, 11.631, 7.502], [9.813, 8.235, 8.392], [6.479, 14.31, 12.517], [7.005, 8.759, 2.882], [12.078, 0.83, 0.873], [6.635, 12.523, 3.714], [9.547, 14.159, 5.828], [1.761, 2.168, 5.073], [6.375, 5.299, 8.672], [12.745, 2.188, 11.93], [2.542, 1.677, 1.187], [10.571, 4.377, 9.44], [13.636, 8.672, 9.059], [8.627, 6.536, 12.063], [3.524, 1.683, 8.803], [9.659, 3.094, 5.92], [3.24, 6.927, 4.258], [8.368, 14.725, 1.246], [5.09, 3.081, 12.41], [14.609, 4.384, 9.293], [2.868, 13.332, 5.984], [8.383, 1.258, 9.341], [13.457, 13.528, 4.205], [10.65, 10.425, 4.08], [5.565, 9.228, 6.516], [7.15, 10.274, 12.711], [4.021, 9.78, 0.47], [12.413, 11.744, 0.405], [2.609, 7.461, 8.613], [1.822, 5.399, 2.445], [8.953, 11.822, 9.638], [4.435, 7.27, 12.121], [9.146, 3.759, 1.946], [14.212, 13.106, 10.452], [12.952, 3.249, 3.844], [1.507, 5.019, 13.166], [1.672, 0.59, 12.701], [1.229, 12.413, 1.594], [0.447, 9.389, 12.673], [5.457, 0.807, 0.999], [6.831, 5.126, 4.798], [0.038, 8.321, 1.606], [10.495, 13.607, 12.491], [9.221, 2.92, 13.262], [0.354, 10.136, 5.533], [1.986, 11.126, 8.74], [3.267, 12.119, 12.441]]}}, "run_times": ["melt and quench on a learned NEP in LAMMPS, and an anneal on PET-MAD-S 1.6, 6 runs (100 atoms): 1,119 to 1,356 s each on 4 vCPUs (AMD EPYC).", "r²SCAN+rVV10 relaxation in VASP, 5 runs (100 atoms): 648 to 1,955 s each on 16 vCPUs (AMD EPYC, Intel Xeon).", "a step, with no result, 3 runs: 104 to 5,161 s each on 16 vCPUs (AMD EPYC, Intel Xeon).", "r²SCAN+rVV10 elastic constants in VASP, 5 runs (100 atoms): 1,229 to 2,148 s each on 16 vCPUs (AMD EPYC).", "HSE06 levels in VASP, 3 runs (100 atoms): 188 to 255 s each on 16 vCPUs (AMD EPYC, Intel Xeon).", "r²SCAN optical spectrum in VASP, 3 runs (100 atoms): 505 to 1,088 s each on 16 vCPUs (AMD EPYC, Intel Xeon)."]}